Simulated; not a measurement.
{"formula": "Cs3Au2O4", "space_group": "C2", "property": "spin–orbit splittings at the band edges", "method": {"name": "r²SCAN with spin–orbit coupling", "program": "dft", "known_error": "In our tests on 11 semiconductors with no atom heavier than tellurium, r²SCAN's split-off energies were typically 5% under the measured ones (in Carrier and Wei, arXiv:cond-mat/0403409), while its gaps are usually too narrow, and its spin splittings have had only one test against measurement (Sakano et al., arXiv:1205.3005)."}, "notes": ["The bands, and so the gap, were made self-consistent with spin–orbit coupling, with no atom moved.", "Coordinates of k are in the reciprocal axes of the conventional cell.", "The remaining notes are on the crystal's structure and ground state.", "In our tests on compounds of Rh, Ir, Pd, Pt or Au with oxygen or a halogen, the gap in r²SCAN was typically 30 to 50% narrower than HSE06's, which may itself be too wide."], "caution": "Some of these results are doubtful; see the notes after them.", "structure": {"cell": {"a": 6.698, "b": 10.364, "c": 12.478, "beta": 95.93}, "sites": [["Cs", "2a", 0, 0, 0], ["Cs", "2b", 0, 0.3936, 0.5], ["Cs", "4c", 0.0531, 0.0336, 0.6697], ["Cs", "4c", 0.0666, 0.3434, 0.8223], ["Au", "2a", 0, 0.6296, 0], ["Au", "2b", 0, 0.75, 0.5], ["Au", "4c", 0.0618, 0.6826, 0.737], ["O", "4c", 0.121, 0.6254, 0.1547], ["O", "4c", 0.1667, 0.7537, 0.3735], ["O", "4c", 0.2048, 0.1133, 0.1754], ["O", "4c", 0.2278, 0.7461, 0.6191]], "relaxed_in": "r²SCAN", "starting_structure": "a guess, made by putting other elements into another crystal's structure, and relaxing or resizing it with learned potentials"}, "values": {"r²SCAN_gap_without_the_coupling_eV": 1.66, "r²SCAN_gap_with_the_coupling_eV": 1.64, "valence_top_at": "near k = (0.11, 0, −0.17)", "conduction_bottom_at": "near k = (0.56, 0.08, −0.42)", "valence_spin_splitting_meV": 39, "valence_spin_splitting_coefficient_α_eV_Å": 0.16, "conduction_spin_splitting_meV": 15}, "ground_state": {"method": "r²SCAN", "program": "dft", "energy_above_hull_meV_per_atom": 0, "magnetic_order": "none"}, "notes_on_the_results": {"notes": ["r²SCAN's gap with the coupling, 1.64 eV, is well under HSE06's with spin–orbit coupling, 2.87, which can make the spin splittings many times too large.", "Without the coupling, the valence edge at Γ has three levels within 166 meV. With it, the second pair of levels there lies 115 meV lower than the first, and the third 214 meV lower. The closest fit to one threefold level has a split-off energy of 114 meV. That doesn't count as a value, since without the coupling another level lies only 85 meV beyond them, and may be among those pairs.", "Without the coupling, the conduction edge isn't a threefold level that lies clear of the other bands, so it gets no split-off energy.", "Spins at the valence edge: the band's two branches lie 39 meV apart. The edge lies 0.128 Å⁻¹ from Γ, where time reversal makes them meet, and 9.1 meV higher than the band there. Near Γ they part by 2αk, with a linear coefficient α of 0.16 eV Å roughly along [3 0 −1] and next to nothing across it. The spins keep mostly to one axis, along [2 0 −3]. Their component along it makes up 99% of their squared length, with each direction of k weighted by its splitting squared. Rashba's pattern makes up 18% of the spins' squared length, with the same weights.", "Spins at the conduction edge: the band's two branches lie 15 meV apart. The edge is a valley away from the k-points at which time reversal makes them meet, so it has no linear coefficient. Of such points the band comes nearest to the edge at the zone-boundary point k = (0.5, 0.5, −0.5), 9.2 meV higher, near which its branches part by 2αk, with α of 0.07 eV Å roughly along [2 −1 3], under 0.05 roughly along [3 −2 −1], and next to nothing at right angles to both."]}, "run_times": {"this_property": ["r²SCAN+SOC single point with band energies (18 atoms, 24 k-points, with a search for the band edges over many further k-points): 3.1 min on 16 vCPUs (Intel Xeon)."]}}